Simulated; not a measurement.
{"formula": "La3BeVS7", "space_group": "P6_3", "property": "magnetic ground state among collinear orders", "method": {"name": "r²SCAN", "program": "dft", "known_error": "On insulators without a U in our tests, it told rightly whether a magnet has a net moment or is an antiferromagnet in 124 of 135, missed measured ordered moments by 0.4 μB on average, and gave an order to 9 of 22 that really have none. Its competing phases and elements may have used one too. Put on one zero, their energies agreed within 0.13 meV per atom in nine of ten, but about one magnetic run in fifty ended in another state."}, "notes": ["The moments are spins alone, and a site's is that within a sphere whose radius is about 0.4 of its atom's shortest bond."], "caution": "Some of these results are doubtful; see the notes after them.", "values": {"magnetic_order": "ferromagnetic", "kind_of_order_is_decided_in_this_method": false, "net_moment_μB_per_formula_unit": 2.0, "magnetisation_T": 0.087, "site_moments_μB": {"V": 1.71}, "list_of_orders": [{"order": "parallel spins", "energy_meV_per_magnetic_atom": 0}, {"order": "spins opposed in none of the V–V pairs at 3.00 Å, none at 10.15 Å and all at 10.17 Å", "energy_meV_per_magnetic_atom": 0.3}, {"order": "spins opposed in none of the V–V pairs at 3.00 Å, all at 10.15 Å and none at 10.17 Å", "energy_meV_per_magnetic_atom": 0.3}, {"order": "spins opposed in half of the V–V pairs at 3.00 Å, all at 10.15 Å and all at 10.17 Å", "energy_meV_per_magnetic_atom": 35}, {"order": "spins opposed in all of the V–V pairs at 3.00 Å, none at 10.15 Å and none at 10.17 Å", "energy_meV_per_magnetic_atom": 107}]}, "structure": {"cell": {"a": 10.167, "c": 6.007}, "sites": [["La", "6c", 0.1419, 0.3908, 0], ["Be", "2b", "1/3", "2/3", 0.4137], ["V", "2a", 0, 0, 0.3001], ["S", "2b", "1/3", "2/3", 0.7634], ["S", "6c", 0.0799, 0.218, 0.5529], ["S", "6c", 0.1119, 0.5916, 0.2856]], "relaxed_in": "r²SCAN", "starting_structure": "a calculated one from the Materials Project"}, "ground_state": {"method": "r²SCAN", "program": "dft", "energy_above_hull_meV_per_atom": 27}, "notes_on_the_results": {"notes": ["By their coarse meshes of k-points, the list's energies can be several meV off.", "The magnetic order is undecided, since the lowest states are too close to rank with confidence. One of them has opposed spins and no net moment, and the values are for another.", "This is the lowest state found from 16 collinear starts. The list's distances and energies, per V, are from rougher runs with fewer k-points, on one structure close to the final one. With the two compared states relaxed and with the full k-points, the best other state (spins opposed in none of the pairs at 3.00 Å, all at 10.15 Å and all at 10.17 Å) lies 0.4 meV per V higher.", "Parallel spins gain 16.4 meV per V on leaving the crystal's symmetry, under which the electrons share a degenerate level's orbitals equally. That comes from filling some of those orbitals rather than others, together with the distortion, and mostly from the filling if the atoms hardly move.", "A distortion to a lower symmetry shifts atoms by up to 0.02 Å, which is averaged out in the structure that is given.", "Calculated moments can open a gap as narrow as this crystal's in one that is really a metal, as r²SCAN's do in TaSe₂, though a real gap may also be wider."]}}